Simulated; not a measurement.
{"formula": "Li4MgGa", "space_group": "P6/mmm", "property": "relaxed structure and formation energy", "method": {"name": "r²SCAN", "program": "dft", "known_error": "On alloys and other crystals with few anions or none in our tests, it missed measured formation enthalpies by 0.05 eV per atom and volumes by 1.5% on average. Its competing phases and elements may have used any of our builds. Put on one zero, their energies agreed within 0.13 meV per atom in nine of ten, but about one magnetic run in fifty ended in another state."}, "notes": ["A learned potential took the relaxation's first steps, and DFT finished it. No distortion of lower symmetry was looked for, except any that an order of spins or orbitals brings, so the crystal may be unstable against one.", "The hull is built from a list of measured and predicted phases of these elements, in the same method. Most of those were relaxed by a learned potential and then loosely by DFT, which in a few left the potential's cell as it was.", "The states at the Fermi level are averaged over about 0.1 eV.", "The formation energy is relative to bcc Li, hcp Mg and α-Ga.", "Our list of phases has no other structure of this formula, so none was compared."], "values": {"formation_energy_eV_per_atom": -0.177, "energy_above_hull_meV_per_atom": 2, "cohesive_energy_eV_per_atom": 1.99, "band_gap_eV": 0.0, "states_at_fermi_level_per_eV_per_atom": 0.35, "unenhanced_sommerfeld_coefficient_mJ_per_K2_per_mol_of_atoms": 0.82, "density_g_per_cm3": 1.97, "volume_Å3_per_atom": 17.12, "magnetic_order": "none", "dimensions_of_bonding": 3, "is_polar": false, "nearest_neighbours_Å": {"Li–Li": 2.51, "Mg–Ga": 2.8}, "neighbours": {"Li": "5 Li (1 at 2.51, 3 at 2.66 and 1 at 3.09 Å), 3 Ga at 2.94 Å and 3 Mg at 3.07 Å", "Mg": "2 Ga at 2.80 Å and 12 Li at 3.07 Å", "Ga": "2 Mg at 2.80 Å and 12 Li at 2.94 Å"}, "lowest_mixture_of_other_formulas": [{"formula": "Li2Ga", "space_group": "Cmcm", "share_of_atoms": 0.5, "formation_energy_eV_per_atom": -0.323, "structure_is_from": "the Materials Project"}, {"formula": "LiMg", "space_group": "Pm-3m", "share_of_atoms": 0.333, "formation_energy_eV_per_atom": -0.053, "structure_is_from": "the Materials Project"}, {"formula": "Li", "share_of_atoms": 0.167}], "energy_above_that_mixture_meV_per_atom": 2}, "structure": {"cell": {"a": 4.602, "c": 5.603}, "sites": [["Li", "4h", "1/3", "2/3", 0.2757], ["Mg", "1a", 0, 0, 0], ["Ga", "1b", 0, 0, 0.5]], "relaxed_in": "r²SCAN", "before_relaxation": {"source": "a calculated one from the Alexandria database", "space_group": "P6/mmm", "cell": {"a": 4.617, "c": 5.609}, "sites": [["Li", "4h", "1/3", "2/3", 0.2728], ["Mg", "1a", 0, 0, 0], ["Ga", "1b", 0, 0, 0.5]]}}, "notes_on_the_results": {"notes": ["The relaxed crystal is itself among the listed phases, one from Alexandria.", "No moments survive from a start with parallel spins."]}, "run_times": {"relaxation_and_ground_state": ["The learned potential PET-MAD, first guess at the structure, which DFT may not use (6 atoms): 10 s on 4 vCPUs (AMD EPYC).", "r²SCAN single point, 4 runs (6 atoms): from 4 s (448 k-points, light settings) to 8 s (1,089 k-points) on 4 vCPUs (Intel Xeon), summing to 24 s.", "r²SCAN relaxation (6 atoms, 448 k-points, 6 steps): 10 s on 4 vCPUs (Intel Xeon).", "r²SCAN relaxation (6 atoms, 1,089 k-points, 5 steps): 7 s on 16 vCPUs (Intel Xeon).", "r²SCAN single point with band energies (6 atoms, 567 k-points, bands at 176 k-points): 9 s on 4 vCPUs (Intel Xeon).", "Together these used 5.4 vCPU-minutes."]}}